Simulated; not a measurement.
{"formula": "SiC", "space_group": "P3m1", "property": "spontaneous polarisation and its reversal", "method": {"name": "r²SCAN, with a search for a non-polar structure from which the Berry phase could be followed, at 0 K", "program": "Our DFT code, with our own scripts for that search"}, "notes": ["The reference was relaxed with its symmetry held, and is given with its own axes, origin and order of sites.", "The remaining notes are on the crystal's structure and ground state.", "The gap in r²SCAN is typically 20 to 30% too narrow, by our tests."], "caution": "Some of these results are doubtful; see the notes after them.", "values": {"spontaneous_polarisation_μC_per_cm2": null, "switching_barrier_upper_bound_meV_per_atom": null, "polar_well_depth_upper_bound_meV_per_atom": null, "ideal_switching_field_upper_bound_MV_per_cm": null, "reference_energy_above_the_crystal_meV_per_atom": 765, "reference_structure": {"space_group": "C2/m", "cell": {"a": 5.202, "b": 3.409, "c": 12.458, "beta": 100.54}, "sites": [["Si", "2a", 0, 0, 0], ["Si", "4i", 0.1297, 0, 0.4199], ["Si", "4i", 0.336, 0, 0.8341], ["C", "2b", 0, 0.5, 0], ["C", "4i", 0.0217, 0, 0.173], ["C", "4i", 0.2251, 0, 0.5895]]}}, "structure": {"cell": {"a": 3.078, "c": 12.593}, "sites": [["Si", "1a", 0, 0, 0], ["Si", "1a", 0, 0, 0.4005], ["Si", "1b", "1/3", "2/3", 0.2001], ["Si", "1b", "1/3", "2/3", 0.6005], ["Si", "1c", "2/3", "1/3", 0.8003], ["C", "1a", 0, 0, 0.15], ["C", "1a", 0, 0, 0.5509], ["C", "1b", "1/3", "2/3", 0.3505], ["C", "1b", "1/3", "2/3", 0.7505], ["C", "1c", "2/3", "1/3", 0.9503]], "relaxed_in": "r²SCAN", "starting_structure": "a calculated one from the Materials Project"}, "ground_state": {"method": "r²SCAN", "program": "our DFT code", "energy_above_hull_meV_per_atom": 0, "magnetic_order": "none"}, "notes_on_the_results": {"notes": ["No polarisation or barrier is given. The reference is a non-polar structure halfway to the reversed crystal, but it has no gap, or one under 0.15 eV, in r²SCAN (whose gaps are usually too narrow). Routes that move the atoms far, as a large turn of a group does, or that shear the cell much, as sliding layers do, aren't tried.", "Another reference, in space group C2/m, lies 765 meV per atom above the crystal. It gives no polarisation, since it has no gap, or one under 0.15 eV, in r²SCAN (whose gaps are usually too narrow).", "The reference lies so high that it says little of how firmly the crystal is polar, and no depth is given for the polar well.", "Of three possible references that were found, DFT was given only the two that a learned potential, PET-OMat, chose after relaxing each itself. No value here is the potential's.", "The remaining notes are on the crystal's structure and ground state.", "Another structure of this formula is level with the crystal within the error of its estimate. The estimate rests on a stored DFT result in VASP's r²SCAN, shifted by a fit to the scale of our DFT code's r²SCAN. Only the shift depends on a structure that a learned potential relaxed."], "on_the_method": {"known_error": "In our tests on eight crystals a second program repeated the reference's energy within about 4 meV per atom, but those references all had sound paths to their crystals, and lay less than 200 meV per atom above them."}}, "run_times": {"this_property": ["The learned potential PET-OMat, screening of polarisation-switching paths (10 atoms, 3 paths): 20 s on 4 vCPUs (AMD EPYC).", "Our DFT code, r²SCAN relaxation, 5 runs (10 atoms): from 8 s (900 k-points, 2 steps) to 30 s (96 k-points, 27 steps) on 16 vCPUs (AMD EPYC), summing to 92 s.", "Our DFT code, r²SCAN relaxation (10 atoms, 96 k-points, 28 steps): 50 s on 4 vCPUs (AMD EPYC).", "Together these used 29 vCPU-minutes."]}}